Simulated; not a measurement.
{"formula": "SrBiO2Br", "space_group": "Cmcm", "property": "electric field gradients and quadrupole couplings", "method": {"name": "r²SCAN", "program": "dft", "known_error": "In our tests on 74 crystals, 83 quadrupole couplings of various elements lay typically 10% from the measured ones, and within 25% four times in five, though small ones can be far off."}, "notes": ["The gradients are for atoms at rest. Vzz is the tensor's principal value of largest size. A coupling is the size of eQVzz/h, for the isotope's tabulated quadrupole moment Q (Stone, IAEA, INDC(NDS)-0833, 2021, and for Bi arXiv:2503.19488). The gradients are calculated with harder PAW data than usual, which can change the gradients at elements other than Bi by about a tenth.", "Spin–orbit coupling is left out, which can move the gradients at and beside Bi. In our tests it moved some heavy elements' by next to nothing, and Bi's in Bi₂Se₃ by over half.", "The remaining notes are on the crystal's structure and ground state.", "With spin–orbit coupling a gap in r²SCAN is usually too narrow, so it needn't be nearer the real one than the gap without."], "caution": "Some of these results are doubtful; see the notes after them.", "values": {"sites": {"Sr": {"Vzz_1e21_V_per_m2": 4.33, "asymmetry": 0.36, "isotope": "87Sr", "quadrupole_coupling_size_MHz": 31.9, "highest_NQR_line_MHz": 5.26}, "Bi": {"Vzz_1e21_V_per_m2": -37.2, "asymmetry": 0.34, "Vzz_axis": "along b", "isotope": "209Bi", "quadrupole_coupling_size_MHz": 379, "highest_NQR_line_MHz": 62.6}, "O": {"Vzz_1e21_V_per_m2": 5.52, "asymmetry": 0.82, "isotope": "17O", "quadrupole_coupling_size_MHz": 3.42, "highest_NQR_line_MHz": 0.931}, "Br": {"Vzz_1e21_V_per_m2": -1.0, "asymmetry": 0.0, "isotope": "79Br", "quadrupole_coupling_size_MHz": 7.48, "highest_NQR_line_MHz": 3.74}}}, "structure": {"cell": {"a": 5.8, "b": 12.925, "c": 5.674}, "sites": [["Sr", "4c", 0, 0.1029, 0.25], ["Bi", "4c", 0, 0.4217, 0.25], ["O", "8e", 0.268, 0, 0], ["Br", "4c", 0, 0.7555, 0.25]], "relaxed_in": "r²SCAN", "starting_structure": "a measured one from the Crystallography Open Database"}, "ground_state": {"method": "r²SCAN", "program": "dft", "energy_above_hull_meV_per_atom": 0, "magnetic_order": "none"}, "notes_on_the_results": {"notes": ["By Löwdin's projections, Bi's p orbital along the axis of Vzz holds 0.74 electrons, and the two across it 0.53 each on average. These counts move charge from anions to cations, so they compare only between sites with like neighbours, and to about 0.03 electron. In our tests such counts followed large changes of a gradient, but not always those of about 10%.", "Where the asymmetry is near 1, Vzz's sign and axis say little.", "The remaining notes are on the crystal's structure and ground state.", "Without spin–orbit coupling, a wide gap in r²SCAN of an oxide of Bi is typically within about 10% of the measured edge of absorption."]}, "run_times": {"this_property": ["r²SCAN single point with electric field gradients (10 atoms, 200 k-points, 800 eV cutoff): 24 s on 4 vCPUs (AMD EPYC).", "r²SCAN single point (10 atoms, 200 k-points): 12 s on 4 vCPUs (AMD EPYC).", "Together these used 2.4 vCPU-minutes."]}}